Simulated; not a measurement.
{"formula": "MnAu4Zn2", "space_group": "I4/mmm", "property": "relaxed structure and formation energy", "method": {"name": "r²SCAN", "program": "dft", "known_error": "On magnetic metals in our tests, it missed measured formation enthalpies by 0.08 eV per atom and volumes by 2% on average. Its competing phases and elements may have used any of our builds. Put on one zero, their energies agreed within 0.13 meV per atom in nine of ten, but about one magnetic run in fifty ended in another state."}, "notes": ["A learned potential took the relaxation's first steps, and DFT finished it. No distortion of lower symmetry was looked for, except any that an order of spins or orbitals brings, so the crystal may be unstable against one.", "The values with spin–orbit coupling rest on a further run, with no atom moved and the spins started along c. All the others leave it out.", "The hull is built from a list of measured and predicted phases of these elements, in the same method. Most of those were relaxed by a learned potential and then loosely by DFT, which in a few left the potential's cell as it was.", "In our tests the cohesive energies of 22 transition metals missed by 0.4 eV per atom on average, and a compound carries its elements' errors in proportion.", "The states at the Fermi level are averaged over about 0.1 eV.", "The formation energy is relative to antiferromagnetic δ-Mn (lower in r²SCAN than its usual form), fcc Au and hcp Zn.", "Our list of phases has no other structure of this formula, so none was compared.", "r²SCAN can give a metal moments that are too large, or that the real one lacks, and can choose the wrong order."], "values": {"formation_energy_eV_per_atom": -0.184, "energy_above_hull_meV_per_atom": 77, "cohesive_energy_eV_per_atom": 3.02, "band_gap_eV": 0.0, "states_at_fermi_level_per_eV_per_atom": 0.37, "unenhanced_sommerfeld_coefficient_mJ_per_K2_per_mol_of_atoms": 0.86, "density_g_per_cm3": 13.3, "volume_Å3_per_atom": 17.37, "magnetic_order": "antiferromagnetic", "kind_of_order_is_decided_in_this_method": true, "net_moment_μB_per_formula_unit": 0.0, "formation_energy_with_spin_orbit_eV_per_atom": -0.194, "band_gap_with_spin_orbit_eV": 0.0, "states_at_fermi_level_with_spin_orbit_per_eV_per_atom": 0.39, "dimensions_of_bonding": 3, "is_polar": false, "nearest_neighbours_Å": {"Au–Zn": 2.73, "Mn–Au": 2.73}, "neighbours": {"Mn": "8 Au at 2.73 Å and 4 Zn at 2.90 Å [cuboctahedron]", "Au": "2 Mn at 2.73 Å, 4 Zn at 2.73 Å and 4 Au at 2.90 Å", "Zn": "8 Au at 2.73 Å and 2 Mn at 2.90 Å"}, "shortest_distances_of_other_pairs_Å": {"Zn–Zn": 3.6}, "lowest_mixture_of_other_formulas": [{"formula": "AuZn", "space_group": "P2_13", "share_of_atoms": 0.571, "formation_energy_eV_per_atom": -0.232, "structure_is_by_analogy": true}, {"formula": "MnAu2", "space_group": "I4/mmm", "share_of_atoms": 0.429, "formation_energy_eV_per_atom": -0.299, "structure_is_from": "the Materials Project"}], "energy_above_that_mixture_meV_per_atom": 77}, "structure": {"cell": {"a": 5.808, "c": 7.208}, "sites": [["Mn", "2a", 0, 0, 0], ["Au", "8f", 0.25, 0.25, 0.25], ["Zn", "4c", 0, 0.5, 0]], "relaxed_in": "r²SCAN", "before_relaxation": {"source": "a calculated one from the Alexandria database", "space_group": "I4/mmm", "cell": {"a": 5.951, "c": 7.093}, "sites": [["Mn", "2a", 0, 0, 0], ["Au", "8f", 0.25, 0.25, 0.25], ["Zn", "4c", 0, 0.5, 0]]}}, "notes_on_the_results": {"notes": ["The AuZn in the mixture lies 10 meV per atom below a measured form, which is in space group Pm-3m (COD 1510322)."]}, "run_times": {"relaxation_and_ground_state": ["The learned potential PET-OMat, first guess at the structure, which DFT may not use (7 atoms): 9 s on 4 vCPUs (Intel Xeon).", "r²SCAN single point, 6 runs (spin-polarised): from 10 s (7 atoms, 75 k-points) to 45 s (14 atoms, 192 k-points, light settings) on 4 vCPUs (Intel Xeon), summing to 2.1 min.", "r²SCAN single point, 5 runs (spin-polarised): from 9 s (14 atoms, 192 k-points, light settings) to 40 s (28 atoms, 128 k-points, light settings) on 16 vCPUs, summing to 1.9 min.", "r²SCAN relaxation, 4 runs (spin-polarised): from 7 s (7 atoms, 7×7×7 k-mesh, 6 steps) to 26 s (14 atoms, 360 k-points, 5 steps) on 16 vCPUs, summing to 71 s.", "r²SCAN single point with band energies (14 atoms, 360 k-points, bands at 100 k-points, spin-polarised): 18 s on 16 vCPUs (AMD EPYC).", "r²SCAN single point with density of states (14 atoms, 72 k-points, 576-point k-mesh for the density of states, spin-polarised): 11 s on 16 vCPUs (AMD EPYC).", "r²SCAN+SOC single point with density of states (14 atoms, 72 k-points, 576-point k-mesh for the density of states): 28 s on 16 vCPUs (AMD EPYC).", "Together these used 73 vCPU-minutes."]}}